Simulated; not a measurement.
{"formula": "ScZrCuGa", "space_group": "F-43m", "property": "relaxed structure and formation energy", "method": {"name": "r²SCAN", "program": "dft", "known_error": "On alloys and other crystals with few anions or none in our tests, it missed measured formation enthalpies by 0.05 eV per atom and volumes by 1.5% on average. Its competing phases and elements may have used any of our builds. Put on one zero, their energies agreed within 0.13 meV per atom in nine of ten, but about one magnetic run in fifty ended in another state."}, "notes": ["A learned potential took the relaxation's first steps, and DFT finished it. No distortion of lower symmetry was looked for, except any that an order of spins or orbitals brings, so the crystal may be unstable against one.", "The hull is built from a list of measured and predicted phases of these elements, in the same method. Most of those were relaxed by a learned potential and then loosely by DFT, which in a few left the potential's cell as it was.", "In our tests the cohesive energies of 22 transition metals missed by 0.4 eV per atom on average, and a compound carries its elements' errors in proportion.", "The states at the Fermi level are averaged over about 0.1 eV.", "Our list of phases has no other structure of this formula, so none was compared.", "r²SCAN can give a metal moments that are too large, or that the real one lacks, and can choose the wrong order."], "values": {"formation_energy_eV_per_atom": -0.41, "energy_above_hull_meV_per_atom": 87, "cohesive_energy_eV_per_atom": 4.52, "band_gap_eV": 0.0, "states_at_fermi_level_per_eV_per_atom": 0.44, "unenhanced_sommerfeld_coefficient_mJ_per_K2_per_mol_of_atoms": 1.03, "density_g_per_cm3": 6.23, "volume_Å3_per_atom": 17.97, "magnetic_order": "ferromagnetic", "kind_of_order_is_decided_in_this_method": true, "net_moment_μB_per_formula_unit": 0.97, "dimensions_of_bonding": 3, "is_polar": false, "nearest_neighbours_Å": {"Sc–Cu": 2.86, "Sc–Ga": 2.86, "Zr–Cu": 2.86}, "neighbours": {"Sc": "4 Cu at 2.86 Å, 4 Ga at 2.86 Å and 6 Zr at 3.30 Å", "Zr": "4 Cu at 2.86 Å, 4 Ga at 2.86 Å and 6 Sc at 3.30 Å", "Cu": "4 Sc at 2.86 Å, 4 Zr at 2.86 Å and 6 Ga at 3.30 Å", "Ga": "4 Sc at 2.86 Å, 4 Zr at 2.86 Å and 6 Cu at 3.30 Å"}, "lowest_mixture_of_other_formulas": [{"formula": "ScCu", "space_group": "Pm-3m", "share_of_atoms": 0.5, "formation_energy_eV_per_atom": -0.27, "structure_is_from": "the Materials Project"}, {"formula": "ZrGa", "space_group": "I4_1/amd", "share_of_atoms": 0.5, "formation_energy_eV_per_atom": -0.724, "structure_is_from": "the Materials Project"}], "energy_above_that_mixture_meV_per_atom": 87}, "structure": {"cell": {"a": 6.6}, "sites": [["Sc", "4a", 0, 0, 0], ["Zr", "4b", 0.5, 0.5, 0.5], ["Cu", "4c", 0.25, 0.25, 0.25], ["Ga", "4d", 0.75, 0.75, 0.75]], "relaxed_in": "r²SCAN", "before_relaxation": {"source": "a calculated one from the Alexandria database", "space_group": "F-43m", "cell": {"a": 6.637}, "sites": [["Sc", "4a", 0, 0, 0], ["Zr", "4b", 0.5, 0.5, 0.5], ["Cu", "4c", 0.25, 0.25, 0.25], ["Ga", "4d", 0.75, 0.75, 0.75]]}}, "notes_on_the_results": {"notes": ["The formation energy is relative to hcp Sc (ferromagnetic in r²SCAN, unlike the real metal; the moments lower that metal by about 40 meV per Sc atom), ω-Zr (lower in r²SCAN than its usual form), fcc Cu and α-Ga."]}, "run_times": {"relaxation_and_ground_state": ["The learned potential PET-MAD, first guess at the structure, which DFT may not use (4 atoms): 17 s on 4 vCPUs (AMD EPYC).", "r²SCAN single point, 8 runs: from 6 s (4 atoms, 9×9×9 k-mesh, light settings) to 40 s (8 atoms, 432 k-points, spin-polarised, light settings) on 4 vCPUs, summing to 2.5 min.", "r²SCAN single point, 2 runs (spin-polarised): 26 s (16 atoms, 216 k-points, light settings) and 39 s (8 atoms, 1,372 k-points) on 16 vCPUs.", "r²SCAN relaxation (4 atoms, 8×8×8 k-mesh, spin-polarised, 4 steps): 21 s on 4 vCPUs (Intel Xeon).", "r²SCAN relaxation (4 atoms, 14×14×14 k-mesh, spin-polarised, 4 steps): 16 s on 16 vCPUs (Intel Xeon).", "r²SCAN single point (8 atoms, 432 k-points, spin-polarised, light settings): 2.0 min on 4 vCPUs (Intel Xeon).", "r²SCAN single point with band energies (4 atoms, 14×14×14 k-mesh, bands at 108 k-points, spin-polarised): 38 s on 4 vCPUs (Intel Xeon).", "Together these used 45 vCPU-minutes."]}}